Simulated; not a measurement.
{"formula": "SbSe2", "space_group": "C2/m", "property": "pair of antisites", "of": {"defect": "Sb and Se on each other's sites", "charge": 0}, "method": {"name": "r²SCAN+rVV10 supercell, relaxed in a fixed cell", "program": "dft", "known_error": "It wasn't checked against measurement; in our tests larger cells changed it by up to 0.52 eV, and may change it by more where the two atoms aren't neighbours or leave their sites."}, "notes": ["Two nearby atoms of unlike elements, from among Sb and Se, were exchanged in a supercell of 60 atoms that repeats every 11.3 Å, and all atoms were relaxed in the fixed cell.", "Only the neutral defect was calculated, though in a crystal with a gap a charged one may cost less.", "An element's sites are numbered in the order in which the structure lists them.", "The values leave out spin–orbit coupling.", "The remaining notes are on the crystal's structure and ground state.", "Without spin–orbit coupling, a narrow gap in r²SCAN+rVV10 of a compound of Sb, Te, Hg or Tl can be too wide as well as too narrow."], "caution": "The crystal's structure or ground state is in some doubt; see the notes after the results.", "values": {"energy_to_exchange_two_nearby_atoms_eV": 1.49}, "structure": {"cell": {"a": 11.287, "b": 4.031, "c": 7.951, "beta": 109.73}, "sites": [["Sb", "4i", 0.1056, 0, 0.3264], ["Se", "4i", 0.3463, 0, 0.3961], ["Se", "4i", 0.389, 0, 0.927]], "relaxed_in": "r²SCAN+rVV10", "starting_structure": "a calculated one from the Alexandria database"}, "ground_state": {"method": "r²SCAN+rVV10", "program": "dft", "energy_above_hull_meV_per_atom": 10, "magnetic_order": "none"}, "notes_on_the_results": {"notes": ["The cheapest pair is Sb–Se2 (2.86 Å), whose exchange takes 1.49 eV.", "The mean distance to the atoms that were nearest to each site goes from 2.77 to 2.56 Å with Se on Sb's site (2 Se and 1 Sb, which end at 2.36 to 2.70 Å) and from 2.38 to 2.59 Å with Sb on Se2's site (1 Se).", "The crystal's gap in r²SCAN+rVV10 is 0.91 eV, and the swap leaves no level deep in it, and no free electrons or holes.", "A learned potential (PET-OMat) gave DFT its first guesses, and found no other low minimum by pushing the atoms around this pair, leaving aside any in which it goes back. Also relaxed: Sb–Se1 (2.58 Å), 0.72 eV higher; Sb–Se1 (2.90 Å), 0.75 eV higher. The relaxation kept any symmetry that the pair has, which may be all that stops its atoms from going back.", "The remaining notes are on the crystal's structure and ground state.", "The crystal lies 10 meV per atom above another structure of this formula, one built by analogy with a form of BiSe₂, in space group C2/m too but with its atoms arranged differently."]}, "run_times": {"this_property": ["The learned potential PET-OMat, relaxations of a supercell with an antisite pair (60 atoms, 3 defect positions): 35 s on 16 vCPUs (AMD EPYC).", "r²SCAN+rVV10 relaxation in a fixed cell, 4 runs (60 atoms, 3 k-points, 7 steps): 24 to 40 s each on 16 vCPUs (AMD EPYC), summing to 2.2 min.", "r²SCAN+rVV10 single point, 7 runs (60 atoms): from 24 s (3 k-points, spin-polarised) to 40 s (12 k-points) on 16 vCPUs (AMD EPYC), summing to 3.5 min.", "r²SCAN+rVV10 single point, 2 runs (6 atoms): 3 s (30 k-points) and 7 s (120 k-points) on 4 vCPUs (AMD EPYC).", "Together these used 1.7 vCPU-hours.", "Its runs, timed or not, include those on the perfect crystal."]}}